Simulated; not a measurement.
{"film": "amorphous In–Zn oxide (In:Zn = 1:1)", "defect": "an oxygen vacancy", "method": "Plane-wave PAW DFT in VASP 6.6.1, with the potentials In_d, Ga_d_GW, Zn, O and H, at 450 eV, in a periodic amorphous cell of about 72 metal atoms, made self-consistent at the one k-point (¼, ¼, ¼). Each run begins with a rough one in PBEsol, which in a charged cell gives a BRMIX warning, as it starts from neutral atoms. Every run is a single point at a structure that r²SCAN relaxed in our DFT code, in a cell that a learned potential had quenched. A defect's structure is a minimum from a search about one site. It needn't be the lowest there, nor its charge the stable one. The cell has one defect for about 100 O, and a uniform background cancels any charge. Its O are matched to the perfect film's by the least movement, which also names any vacant site, and a distance from the defect is from the nearest of that site and its H. The O K edge is the absorption of X-rays by one O's 1s electron, in the dipole approximation, as the mean of three polarisations. The cell is made self-consistent, without spin, with a whole 1s electron or half of one taken from that O and from the cell, in the meta-GGA r²SCAN or LAK. With that density held, the empty levels are found at four special k-points. A line's energy is its level, plus the cost in total energy of the whole hole in the same functional, plus one constant for each method, which puts crystalline ZnO's highest peak at 537.6 eV, the median of seven published spectra, which span 1.1 eV. Lines are Gaussians, 1 eV wide at half height, and there are no vibrations or excitations of a second electron. Everything is for 528 to 548 eV. The edge is where the cross-section first reaches 0.25 Mb, the mean energy is weighted by it, and a peak is a maximum that stands out by 3% of the highest. An initial-state shift is the depth of r²SCAN's 1s level with no hole, less the mean in the perfect cell. For that, the levels of the half of the atoms that lie furthest from the defect are aligned with the perfect cell's. The O is the hydroxyl's, or at a vacancy the one within 4 Å whose level the vacancy changes most, up or down. It's compared with the O at the same site of the perfect film. A film's spectrum would be the mean over all its O. The initial-state shifts aren't corrected for the charged defect's periodic images or background. In, Ga and Zn count as bonded to O within 2.65, 2.35 and 2.5 Å, and to H within 2.45, 2.2 and 2.25, and H to O within 1.3.", "film's_making": "The film is modelled by 7 cubic, periodic and stoichiometric cells of 162 atoms, with no surface and no hydrogen of their own. A learned potential cooled each from a melt, at 10 K/ps from 1,900 to 700 K, at no pressure. 5 more of this film's cells were dropped for beginning to crystallise. r²SCAN relaxed the cells to zero pressure, though a cube keeps a shear stress of about 1 GPa, and aged them: it put a vacancy (neutral, and +2) or a proton at each O, or a hydride beside each metal atom, relaxed, undid that and relaxed again, and kept any form that was over 0.04 eV lower with no O–O or metal–metal bond. A wider search can still find lower ones. A sputtered or ALD film isn't made so, and its structure may differ.", "known_errors": "At three sites in r²SCAN with a whole hole, a 3×3×3 mesh in place of the four k-points changed the cross-section by 1% on average, and moved the edge and peaks by at most 0.1 eV, though a faint peak can come or go. No larger cell was tried, and no second code has repeated a spectrum.", "lab_check": "Six measured peaks of crystalline β-Ga₂O₃, In₂O₃ and Mg(OH)₂ were compared with our nearest ones. On the scale that we had fixed beforehand, from the highest peaks of ZnO and MgO, r²SCAN's with a whole hole were 1.0 eV off on average, or 30% of the peaks' spacing, which misses our bar of 15%. That matched different peaks of MgO, so after seeing the spectra we set the scale here on ZnO alone. On it the miss is 0.5 eV (15%) with a whole hole in either functional, which is no fresh test. Half a hole does as well on the oxides, but gives no separate first peak in the hydroxide. The heights weren't checked, and we found no measured spectrum of a film like these or of a defect.", "series": "O K edges: oxygen vacancies in amorphous In–Zn oxide (In:Zn = 1:1)", "cell": {"name": "cell 1, site 76", "atoms_with_no_defect": "In36 Zn36 O90", "side_Å": 12.82, "film's_density_g/cm³": 6.32}, "charge": "+2", "metals_about_the_vacant_site_in_the_perfect_film": "In2Zn2", "atoms_within_4_Å_of_the_defect_or_described_below,_by_their_numbers_in_this_cell,_xyz_in_Å": "the vacant site: 0.00 0.00 0.00; Zn 53: -1.59 1.42 -0.95; In 12: 1.46 1.83 0.79; O 125: -0.11 -2.38 -1.07; O 76: 2.60 0.29 -0.16; In 1: -0.40 -2.42 1.12; O 90: -0.08 2.63 -0.60; O 93: -1.64 -0.91 2.12; O 108: -1.59 0.39 -2.49; O 122: -0.28 2.14 2.07; Zn 67: -0.52 -1.23 -2.76; Zn 65: 2.82 -1.06 1.19; O 105: 1.43 -2.04 2.15; O 148: -2.64 1.99 0.49; O 86: 1.55 -1.00 -2.87; In 30: -2.26 1.16 2.36; O 136: 2.09 0.86 2.78; Zn 39: 3.06 -1.11 -1.60; O 144: -2.34 -3.11 0.53; O 72: 2.33 2.43 -2.05", "O": "atom 90", "is": "the most changed O within 4 Å", "neighbours_(and_how_many_O_each_metal_has)": "Zn at 1.97 Å (3 O), In at 2.12 Å (5 O), In at 2.23 Å (5 O), In at 2.27 Å (6 O)", "from_the_defect_Å": 2.7, "in_the_perfect_film": "Zn at 2.03 Å (4 O), In at 2.09 Å (5 O), In at 2.19 Å (6 O), In at 2.27 Å (6 O)", "moved_from_there_Å": 0.17, "initial-state_shift_in_r²SCAN_eV": 0.47, "of_which_the_change_from_the_perfect_film_eV": 0.47, "absorption_in_the_perfect_film": {"cross-section_in_Mb_at_every_0.5_eV_from_528_eV": {"r²SCAN, whole hole": "0.00 0.00 0.00 0.00 0.01 0.03 0.08 0.20 0.38 0.63 0.87 1.01 1.00 0.82 0.65 0.63 0.67 0.66 0.60 0.64 0.74 0.79 0.76 0.68 0.63 0.61 0.54 0.49 0.44 0.36 0.32 0.32 0.33 0.31 0.27 0.25 0.26 0.27 0.29 0.31 0.32", "r²SCAN, half a hole": "0.00 0.00 0.00 0.01 0.03 0.07 0.14 0.24 0.42 0.66 0.87 1.03 1.05 0.87 0.77 0.78 0.79 0.70 0.69 0.77 0.87 0.93 0.93 0.89 0.87 0.79 0.71 0.65 0.54 0.45 0.42 0.42 0.40 0.34 0.30 0.29 0.31 0.33 0.34 0.35 0.34", "LAK, whole hole": "0.00 0.00 0.00 0.00 0.01 0.04 0.10 0.22 0.40 0.64 0.86 0.99 0.97 0.81 0.64 0.62 0.66 0.63 0.57 0.62 0.70 0.75 0.72 0.64 0.60 0.58 0.53 0.48 0.44 0.37 0.32 0.32 0.32 0.30 0.26 0.25 0.25 0.27 0.29 0.31 0.31"}, "peaks_in_eV_(and_Mb)": {"r²SCAN, whole hole": "533.7 (1.02), 536.2 (0.68), 538.5 (0.79)", "r²SCAN, half a hole": "533.8 (1.08), 535.8 (0.80), 538.7 (0.94)", "LAK, whole hole": "533.7 (1.00), 536.1 (0.66), 538.6 (0.75)"}, "edge_eV": {"r²SCAN, whole hole": 531.67, "r²SCAN, half a hole": 531.53, "LAK, whole hole": 531.6}, "mean_energy_eV": {"r²SCAN, whole hole": 538.23, "r²SCAN, half a hole": 538.39, "LAK, whole hole": 538.19}}, "absorption_with_the_defect": {"cross-section_in_Mb_at_every_0.5_eV_from_528_eV": {"r²SCAN, whole hole": "0.00 0.00 0.00 0.00 0.00 0.02 0.07 0.23 0.52 0.85 1.05 1.08 0.94 0.79 0.64 0.56 0.55 0.57 0.56 0.57 0.66 0.71 0.65 0.58 0.56 0.52 0.46 0.45 0.47 0.46 0.44 0.42 0.39 0.35 0.30 0.26 0.25 0.28 0.32 0.36 0.37", "r²SCAN, half a hole": "0.00 0.00 0.00 0.00 0.01 0.05 0.14 0.29 0.53 0.85 1.12 1.13 1.05 0.90 0.76 0.71 0.71 0.69 0.66 0.71 0.79 0.83 0.78 0.74 0.70 0.62 0.56 0.57 0.59 0.56 0.54 0.51 0.45 0.39 0.32 0.30 0.31 0.35 0.37 0.39 0.39", "LAK, whole hole": "0.00 0.00 0.00 0.00 0.00 0.03 0.10 0.30 0.61 0.88 0.99 0.99 0.87 0.77 0.65 0.55 0.54 0.55 0.53 0.55 0.63 0.67 0.61 0.54 0.53 0.50 0.46 0.44 0.46 0.45 0.42 0.41 0.38 0.34 0.29 0.25 0.25 0.28 0.33 0.36 0.37"}, "peaks_in_eV_(and_Mb)": {"r²SCAN, whole hole": "533.3 (1.09), 538.4 (0.71)", "r²SCAN, half a hole": "533.2 (1.15), 538.4 (0.83)", "LAK, whole hole": "533.3 (1.01), 538.4 (0.67)"}, "edge_eV": {"r²SCAN, whole hole": 531.55, "r²SCAN, half a hole": 531.39, "LAK, whole hole": 531.4}, "mean_energy_eV": {"r²SCAN, whole hole": 538.24, "r²SCAN, half a hole": 538.33, "LAK, whole hole": 538.19}}, "change_from_the_perfect_film_eV": {"edge": {"r²SCAN, whole hole": -0.12, "r²SCAN, half a hole": -0.14, "LAK, whole hole": -0.19}, "mean energy": {"r²SCAN, whole hole": 0.01, "r²SCAN, half a hole": -0.06, "LAK, whole hole": 0.0}}, "run_times": ["r²SCAN ground state, with core levels and field gradients, in VASP, 2 runs (161 to 162 atoms): 546 to 607 s each on 16 vCPUs (AMD EPYC, Intel Xeon).", "r²SCAN single point with a core hole, and its absorption at that density, in VASP, 2 runs (161 to 162 atoms): 2,152 to 2,446 s each on 16 vCPUs (AMD EPYC).", "r²SCAN single point with half a core hole, and its absorption at that density, in VASP, 2 runs (161 to 162 atoms): 1,865 to 2,171 s each on 16 vCPUs (AMD EPYC).", "LAK single point with a core hole, and its absorption at that density, in VASP, 2 runs (161 to 162 atoms): 2,233 to 2,404 s each on 16 vCPUs (AMD EPYC).", "LAK ground state, with core levels and field gradients, in VASP, 2 runs (161 to 162 atoms): 604 to 934 s each on 16 vCPUs (AMD EPYC, Intel Xeon)."]}